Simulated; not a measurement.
{"formula": "YCo2Ge2", "space_group": "P4/nmm", "property": "plasma frequency and Fermi velocity", "method": {"name": "r²SCAN", "program": "The DFT code and BoltzTraP2 26.3.1", "known_error": "In our tests on 28 metals, its plasma frequencies missed the measured ones by 13% in the median and were mostly too high, most of all in the magnets Fe and FeSn, at 1.7 and 2.6 times the measured."}, "notes": ["BoltzTraP2 interpolated the bands from 941 irreducible k-points. The sums over the Fermi surface are at 300 K, without spin–orbit coupling, averaged over magnetic domains. The plasma frequency is Drude's, unscreened. All electrons are taken to have one mean free path λ, which isn't calculated. Correlations that make electrons heavier are left out.", "These are the figures of the magnetic order that is given, and can change much with that order.", "The remaining notes are on the crystal's structure and ground state.", "r²SCAN puts the magnetic metals Cr, Fe and Co too low in energy beside many of their compounds, so one that has been made can seem unstable, most of all where that element is among its competing phases.", "r²SCAN can give a metal moments that are too large, or that the real one lacks, and can choose the wrong order."], "caution": "The crystal's structure or ground state is in some doubt; see the notes after the results.", "structure": {"origin_choice": 2, "cell": {"a": 4.039, "c": 9.662}, "sites": [["Y", "2c", 0.25, 0.25, 0.254], ["Co", "2a", 0.75, 0.25, 0], ["Co", "2c", 0.25, 0.25, 0.6239], ["Ge", "2b", 0.75, 0.25, 0.5], ["Ge", "2c", 0.25, 0.25, 0.865]], "relaxed_in": "r²SCAN", "starting_structure": "a calculated one from the Alexandria database"}, "values": {"plasma_frequency_eV": 2.7, "rms_fermi_velocity_1e5_m_per_s": 2.7, "resistivity_times_mean_free_path_1e-16_ohm_m2": 20.3, "lowest_plasma_frequency_eV": 1.59, "highest_plasma_frequency_eV": 3.11, "resistivity_times_mean_free_path_along_best_axis_1e-16_ohm_m2": 15.9, "resistivity_times_mean_free_path_along_worst_axis_1e-16_ohm_m2": 46.4}, "ground_state": {"method": "r²SCAN", "program": "dft", "energy_above_hull_meV_per_atom": 73, "magnetic_order": "antiferromagnetic"}, "notes_on_the_results": {"notes": ["The plasma frequency is 3.11 eV in the ab plane and 1.59 along c, with a root mean square of 2.70. On their own k-mesh, these sums have 0.60 states per eV and atom at the Fermi level.", "The resistivity times λ is 15.9 × 10⁻¹⁶ Ω m² in the ab plane and 46.4 along c, with a harmonic mean of 20.3.", "The remaining notes are on the crystal's structure and ground state.", "The crystal lies 73 meV per atom above another structure of this formula, one from the Materials Project in space group I4/mmm.", "In its magnetic order, a distortion strains the crystal by up to 0.5%, which is averaged out in the structure that is given."]}, "run_times": {"this_property": ["r²SCAN single point with band energies, 9 runs (20 atoms, 288 k-points, spin-polarised): from 43 s (bands at 50 k-points) to 2.5 min (bands at 320 k-points) on 16 vCPUs (AMD EPYC), summing to 14 min.", "BoltzTraP2, band interpolation and Boltzmann transport, 4 runs (20 atoms): from 5 s (20 bands, 50 irreducible k-points) to 11 s (22 bands, 941 irreducible k-points) on 4 vCPUs (AMD EPYC), summing to 29 s.", "Together these used 3.8 vCPU-hours."]}}